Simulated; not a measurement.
{"formula": "La3Cu4Al2", "space_group": "C2/m", "property": "plasma frequency and Fermi velocity", "method": {"name": "r²SCAN", "program": "The DFT code and BoltzTraP2 26.3.1", "known_error": "In our tests on 28 metals, its plasma frequencies missed the measured ones by 13% in the median and were mostly too high, most of all in the magnets Fe and FeSn, at 1.7 and 2.6 times the measured."}, "notes": ["BoltzTraP2 interpolated the bands from 845 irreducible k-points. The sums over the Fermi surface are at 300 K, without spin–orbit coupling. The plasma frequency is Drude's, unscreened. All electrons are taken to have one mean free path λ, which isn't calculated. Correlations that make electrons heavier are left out."], "structure": {"cell": {"a": 10.691, "b": 4.311, "c": 8.452, "beta": 99.89}, "sites": [["La", "2a", 0, 0, 0], ["La", "4i", 0.3719, 0, 0.6217], ["Cu", "4i", 0.0818, 0, 0.646], ["Cu", "4i", 0.2602, 0, 0.9217], ["Al", "4i", 0.3241, 0, 0.2177]], "relaxed_in": "r²SCAN", "starting_structure": "a calculated one from the Alexandria database"}, "values": {"plasma_frequency_eV": 3.19, "rms_fermi_velocity_1e5_m_per_s": 3.31, "resistivity_times_mean_free_path_1e-16_ohm_m2": 17.2, "lowest_plasma_frequency_eV": 2.77, "highest_plasma_frequency_eV": 3.49, "resistivity_times_mean_free_path_along_best_axis_1e-16_ohm_m2": 15.4, "resistivity_times_mean_free_path_along_worst_axis_1e-16_ohm_m2": 20.4}, "ground_state": {"method": "r²SCAN", "program": "dft", "energy_above_hull_meV_per_atom": 3, "magnetic_order": "none"}, "notes_on_the_results": {"notes": ["The plasma frequency is 3.49 eV along b, 3.27 at 15° from the normal to the ab plane and 2.77 at 15° from a, with a root mean square of 3.19. On their own k-mesh, these sums have 0.76 states per eV and atom at the Fermi level.", "The resistivity times λ is 15.4 × 10⁻¹⁶ Ω m² along b, 16.6 at 15° from the normal to the ab plane and 20.4 at 15° from a, with a harmonic mean of 17.2."]}, "run_times": {"this_property": ["r²SCAN single point with band energies, 5 runs (9 atoms, 240 k-points): from 12 s (bands at 124 k-points) to 27 s (bands at 845 k-points) on 16 vCPUs (AMD EPYC), summing to 96 s.", "BoltzTraP2, band interpolation and Boltzmann transport, 3 runs (9 atoms, 7 bands): from 3 s (124 irreducible k-points) to 6 s (845 irreducible k-points) on 4 vCPUs (AMD EPYC), summing to 13 s.", "Together these used 26 vCPU-minutes."]}}